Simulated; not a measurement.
{"formula": "Sn3N4", "space_group": "Fd-3m", "property": "relaxed structure and ground state", "method": {"name": "revPBE+D3", "program": "dft", "in_general": "The crystal is relaxed with density functional theory in a plane-wave PAW code, using revPBE+D3, with spin. That is revPBE, a GGA functional, with the D3(BJ) correction for dispersion forces. DFT starts from a learned potential's guess (PET-MAD or PET-OMat) where that lies near the starting structure, and from the starting structure too where the guess goes far. A few collinear magnetic orders are tried wherever a moment survives, and the relaxation keeps the starting symmetry unless such an order lowers it. All this is at 0 K, for perfectly ordered crystals, without zero-point energy, spin–orbit coupling or a Hubbard U."}, "structure": {"origin_choice": 2, "cell": {"a": 9.056}, "sites": [["Sn", "8a", 0.125, 0.125, 0.125], ["Sn", "16d", 0.5, 0.5, 0.5], ["N", "32e", 0.2588, 0.2588, 0.2588]], "relaxed_in": "revPBE+D3", "starting_structure": "a calculated one from the Materials Project", "before_relaxation": {"space_group": "Fd-3m", "origin_choice": 2, "cell": {"a": 9.048}, "sites": [["Sn", "8a", 0.125, 0.125, 0.125], ["Sn", "16d", 0.5, 0.5, 0.5], ["N", "32e", 0.259, 0.259, 0.259]]}}, "values": {"volume_Å3_per_atom": 13.26, "density_g_per_cm3": 7.37, "formation_energy_eV_per_atom": 0.129, "band_gap_eV": 0.5, "least_direct_gap_eV": 0.5, "magnetic_order": "none"}, "notes_on_the_results": {"notes": ["Relaxed Sn₃N₄: space group Fd-3m, 14 atoms in the primitive cell, 13.26 Å³ per atom, 7.37 g/cm³", "Neighbours: Sn1 has 4 N at 2.10 Å [SnN₄ tetrahedron]. Sn2 has 6 N at 2.19 Å [SnN₆ octahedron, angles 86 to 94°]. N has 4 Sn (1 at 2.10 and 3 at 2.19 Å). The shortest Sn–Sn distance is 3.20 Å.", "Formation energy: 0.129 eV per atom, from white Sn (space group I4_1/amd; revPBE+D3 puts this form 96 meV per atom lower than grey Sn) and N₂ molecules.", "Magnetism: no moments survive from a start with parallel spins.", "Band gap (revPBE+D3): 0.50 eV, direct, at Γ."]}, "run_times": {"this_calculation": ["revPBE+D3 single point, 2 runs (14 atoms): 4 s (4×4×4 k-mesh, spin-polarised) and 4 s (6×6×6 k-mesh) on 4 vCPUs (AMD EPYC).", "revPBE+D3 relaxation (14 atoms, 5×5×5 k-mesh, 5 steps): 5 s on 4 vCPUs (AMD EPYC).", "revPBE+D3 single point with band energies, 2 runs (14 atoms, 5×5×5 k-mesh): 3 s (bands at 2 k-points) and 5 s (bands at 47 k-points) on 4 vCPUs (AMD EPYC).", "s-dftd3, D3 dispersion energies at several volumes (14 atoms): 1 s on 4 vCPUs (Intel Xeon).", "Together these used 88 vCPU-seconds."]}}